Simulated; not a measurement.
{"formula": "HgCdS2", "space_group": "Pmn2_1", "property": "point defect", "of": {"defect": "Cd vacancy"}, "method": {"name": "HSE06 supercell at one k-point, with the atoms held where r²SCAN+rVV10 left them after a search in PBEsol, and corrected for its size", "program": "VASP 6.6.1, with our DFT code for the band gap and the permittivities, and pydefect 0.10.1 for the correction", "known_error": "This sort of defect wasn't checked systematically, but donors' levels deeper than 0.1 eV were 0.3 eV from measured ones on average, and anion vacancies' 0.5 eV."}, "notes": ["Charges from +4 to −2 were calculated, in a supercell of 48 atoms whose images lie 9.9 Å apart. There, at one mean-value k-point, away from Γ, VASP relaxed 38 defect structures with PBEsol, and then, with r²SCAN+rVV10, the best at each charge that the defect held. A relaxation stops, often at its first step in the second functional, once it is predicted to gain under 4 meV more in the first or 8 meV in the second, and that gain is counted. One that runs out of steps may have up to 50 meV left. The size correction (after Kumagai and Oba) uses a static permittivity of 12.4 to 14.1 by axis.", "Only the nearest neighbours are listed, so longer bonds may be left out.", "The remaining notes are on the crystal's structure and ground state.", "Without spin–orbit coupling, a narrow gap in r²SCAN+rVV10 of a compound of Sb, Te, Hg or Tl can be too wide as well as too narrow."], "caution": "Some of these results are doubtful; see the notes after them.", "structure": {"cell": {"a": 4.162, "b": 7.18, "c": 6.78}, "sites": [["Hg", "2a", 0, 0.0849, 0], ["Cd", "2a", 0, 0.4174, 0.4981], ["S", "2a", 0, 0.0846, 0.6222], ["S", "2a", 0, 0.4207, 0.1242]], "relaxed_in": "r²SCAN+rVV10", "starting_structure": "a calculated one from the Alexandria database"}, "values": {"host_band_gap_eV": 1.24, "stable_charges": [4, 2, 0, -2], "further_charges_may_be_stable": true, "transition_levels": [{"charges": "+4/+2", "above_valence_band_eV": 0.17, "below_conduction_band_eV": 1.07}, {"charges": "+2/0", "above_valence_band_eV": 0.68, "below_conduction_band_eV": 0.56}, {"charges": "0/-2", "above_valence_band_eV": 0.9, "below_conduction_band_eV": 0.34}]}, "ground_state": {"method": "r²SCAN+rVV10", "program": "our DFT code", "energy_above_hull_meV_per_atom": 25, "magnetic_order": "none"}, "notes_on_the_results": {"notes": ["VASP then ran HSE06 on seven of the defect's structures and on the perfect cell, with the atoms held. Those are the states that were stable in r²SCAN or might become so, and the hybrid hasn't tested any other charge. The valence-band top is the perfect cell's highest level, moved by r²SCAN's step from its k-point to the true top, and the gap of 1.2 eV is HSE06's by our DFT code. These values leave out spin–orbit coupling, which narrows the ground state's gap by 0.02 eV.", "A hybrid can put a charge's structures and spins in another order than r²SCAN+rVV10 does, and tends to favour bonds between anions. So any other one that r²SCAN+rVV10 had relaxed was to be repeated too, if by r²SCAN+rVV10's differences of energy it would come within 0.2 eV of being stable in HSE06, within 0.5 eV at a charge that HSE06 hadn't yet run, or within 0.8 eV where it has more such bonds than r²SCAN+rVV10's choice. That added one run, at a charge of +2, but that changes none of the stable states. One further state at a charge of +3 was left out, since r²SCAN+rVV10 holds its carriers only loosely. It may be stable all the same.", "As the Fermi level rises through the gap, the defect's charge goes from +4 to +2, then 0, then −2. (+4/+2) lies 0.17 eV above the valence-band top and 1.07 eV below the conduction-band bottom. It takes more than one electron at once, and there the charge +3 lies at most 0.17 eV higher (which is what a free hole adds to the charge of +2), so the size of any negative U isn't known. (+2/0) lies 0.68 eV above the valence-band top and 0.56 eV below the conduction-band bottom. It takes more than one electron at once (negative U), and there the charge +1 lies 0.38 eV higher. (0/−2) lies 0.90 eV above the valence-band top and 0.34 eV below the conduction-band bottom. It takes more than one electron at once (negative U), and there the charge −1 lies 0.48 eV higher.", "Counting from the valence-band top, the study from r²SCAN+rVV10's energies, in the same gap, has (+2/0) at 0.53 eV; (0/−2) at 0.75 eV.", "At a charge of −2, its 4 nearest S (at first 2.53 Å away) move about 0.25 Å inwards. At a charge of 0, one S atom nearby moves 1.1 Å towards the site, and then has 1 S at 2.09 Å, while one other S atom moves 0.9 Å towards the site. At a charge of +2, one S atom nearby moves 2.3 Å, into the empty site, and then has 2 S at 2.09 Å. At a charge of +4, one S atom nearby moves 2.2 Å, into the empty site, and then has 2 S at 1.98 to 2.12 Å, while one other S atom moves 2.0 Å towards the site, and 4 atoms have between them formed 3 S–S bonds of 1.98 to 2.12 Å.", "At a charge of 0 or above, the vacancy's holes can bond the anions around it in many ways. So further starting structures brought those anions together, or moved one towards the empty site. The most promising new structures, if any, were also relaxed in r²SCAN+rVV10, and count where it finds them clearly lower. A still lower one isn't ruled out. That near the valence-band top, and at so high a charge, (+4/+2) may not lie in the gap at all, given the error of the correction for the cell's size."]}, "run_times": {"this_property": ["Our DFT code, r²SCAN single point, 2 runs (8 atoms): 9 s (54 k-points) and 19 s (180 k-points) on 4 vCPUs (AMD EPYC).", "Our DFT code, r²SCAN single point with band energies (8 atoms, 128 k-points, bands at 142 k-points): 17 s on 16 vCPUs (AMD EPYC).", "Our DFT code, r²SCAN single point with band energies, 2 runs (8 atoms, bands at 4 k-points): 15 s (108 k-points) and 17 s (128 k-points) on 4 vCPUs (AMD EPYC).", "Our DFT code, HSE06 single point (8 atoms, 108 k-points): 58 s on 16 vCPUs (AMD EPYC).", "Our DFT code, r²SCAN DFPT Γ-point phonons, permittivity and Born charges with their ground state (8 atoms, 180 k-points, further k-points of its own for the field's response): 65 s on 16 vCPUs (AMD EPYC).", "pydefect, finite-size charge corrections, 51 runs: 2 to 4 s each on 4 vCPUs, summing to 1.8 min.", "Its runs, timed or not, include those on the perfect crystal, and the semilocal search for the defect's structures."]}}